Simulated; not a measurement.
{"formula": "Na3FeO3", "space_group": "Cc", "property": "band gap and magnetic moments under pressure", "method": {"name": "r²SCAN+U (U = 2.5 eV on Fe), from cells of slightly less and more volume with the shape and atoms relaxed, at 0 K", "program": "dft", "known_error": "In our tests of r²SCAN on nine mostly stiff crystals without moments, the gap's dE/d ln V was on average 1.0 eV from the measured one and its dE/dP 7 meV per GPa, though a soft crystal's error per GPa can be many times that, and those tests say nothing of a magnet's slopes."}, "notes": ["The remaining notes are on the crystal's structure and ground state.", "A real form can lie above another if it is made at high pressure or temperature. DFT can also misrank two forms, as r²SCAN puts rutile above anatase, and hcp Co above bcc.", "In our tests on oxides, the gap in r²SCAN with a U missed measured ones by 0.5 eV on average, and was about as often too wide as too narrow.", "r²SCAN+U can choose the wrong magnetic order, or give one to a crystal that really has none."], "values": {"gap_slope_with_pressure_meV_per_GPa": 39.2, "gap_slope_with_log_volume_eV": -2.33, "least_direct_gap_slope_with_log_volume_eV": -2.46, "log_moment_slope_with_log_volume": 0.04, "hydrostatic_bulk_modulus_GPa": 59.5}, "structure": {"cell": {"a": 13.175, "b": 10.675, "c": 6.1, "beta": 116.8}, "sites": [["Na", "4a", 0, 0.0248, 0], ["Na", "4a", 0.0176, 0.4777, 0.4135], ["Na", "4a", 0.1231, 0.2899, 0.881], ["Na", "4a", 0.2524, 0.0444, 0.9303], ["Na", "4a", 0.2616, 0.4727, 0.6589], ["Na", "4a", 0.3627, 0.2361, 0.3667], ["Fe", "4a", 0.1334, 0.2383, 0.3487], ["Fe", "4a", 0.3881, 0.2632, 0.9256], ["O", "4a", 0.1417, 0.4022, 0.2495], ["O", "4a", 0.1804, 0.1258, 0.1767], ["O", "4a", 0.2339, 0.2315, 0.69], ["O", "4a", 0.3851, 0.3991, 0.1103], ["O", "4a", 0.438, 0.1236, 0.128], ["O", "4a", 0.4802, 0.3041, 0.7692]], "relaxed_in": "r²SCAN+U (U = 2.5 eV on Fe)", "starting_structure": "a measured one from the Crystallography Open Database"}, "ground_state": {"method": "r²SCAN+U", "program": "dft", "energy_above_hull_meV_per_atom": 7, "band_gap_eV": 2.72, "magnetic_order": "ferrimagnetic"}, "notes_on_the_results": {"notes": ["With 2% less and more volume (steps of 0.02 in ln V), and the shape and atoms relaxed, in the same magnetic order, the pressure changes by +1.24 and −1.14 GPa, which is a bulk modulus of 59.5 GPa. Each 1% of volume changes a by 0.33%, b by 0.41% and c by 0.24%, and the angles too.", "The r²SCAN+U gap changes by +47 meV when squeezed and by −47 meV when stretched, so dE/d ln V is −2.33 eV and dE/dP is 39.2 meV per GPa.", "The least direct gap changes by +49 meV when squeezed and by −49 meV when stretched, so its dE/d ln V is −2.46 eV and its dE/dP is 41.3 meV per GPa.", "The integral of the spin density's size, which is 0.67 μB per atom, changes by −0.09% when squeezed and by +0.09% when stretched, so d ln m/d ln V is 0.04.", "The remaining notes are on the crystal's structure and ground state.", "The crystal lies 7 meV per atom above another structure of this formula, a measured one (COD 1534968) in space group P2_1/c.", "Its opposed Fe moments are equal, as in an antiferromagnet, and it counts as ferrimagnetic only because no symmetry relates their sites."]}, "run_times": {"this_property": ["r²SCAN+U relaxation in a fixed cell, 7 runs (28 atoms, 96 k-points, spin-polarised): from 32 s (2 steps) to 3.2 min (5 steps) on 16 vCPUs, summing to 12 min.", "r²SCAN+U single point with band energies, 3 runs (28 atoms, 96 k-points, spin-polarised): from 40 s to 1.8 min (both of those: bands at 51 k-points) on 16 vCPUs (Intel Xeon), summing to 4.2 min.", "Together these used 4.4 vCPU-hours."]}}